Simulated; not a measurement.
{"formula": "SrLa2PtO5", "space_group": "P4/mbm", "property": "band gap under pressure", "method": {"name": "r²SCAN, from cells of slightly less and more volume with the shape and atoms relaxed, at 0 K", "program": "dft", "known_error": "In our tests of r²SCAN on nine mostly stiff crystals without moments, the gap's dE/d ln V was on average 1.0 eV from the measured one and its dE/dP 7 meV per GPa, though a soft crystal's error per GPa can be many times that."}, "notes": ["The slopes leave out spin–orbit coupling, which can change them.", "The remaining notes are on the crystal's structure and ground state.", "In our tests on compounds of Rh, Ir, Pd, Pt or Au with oxygen or a halogen, the gap in r²SCAN was typically 30 to 50% narrower than HSE06's, which may itself be too wide.", "With spin–orbit coupling a gap in r²SCAN is usually too narrow, so it needn't be nearer the real one than the gap without."], "structure": {"cell": {"a": 6.852, "c": 5.877}, "sites": [["Sr", "2a", 0, 0, 0], ["La", "4h", 0.1739, 0.6739, 0.5], ["Pt", "2d", 0, 0.5, 0], ["O", "2b", 0, 0, 0.5], ["O", "8k", 0.3545, 0.8545, 0.242]], "relaxed_in": "r²SCAN", "starting_structure": "a calculated one from the Alexandria database"}, "values": {"gap_slope_with_pressure_meV_per_GPa": 17.8, "gap_slope_with_log_volume_eV": -2.12, "least_direct_gap_slope_with_log_volume_eV": -1.32, "hydrostatic_bulk_modulus_GPa": 119}, "ground_state": {"method": "r²SCAN", "program": "dft", "energy_above_hull_meV_per_atom": 41, "band_gap_eV": 2.86, "band_gap_with_spin_orbit_eV": 2.71, "magnetic_order": "none"}, "notes_on_the_results": {"notes": ["With 2% less and more volume (steps of 0.02 in ln V), and the shape and atoms relaxed, the pressure changes by +2.47 and −2.30 GPa, which is a bulk modulus of 119 GPa. Each 1% of volume changes a by 0.35% and c by 0.31%.", "The r²SCAN gap changes by +44 meV when squeezed and by −40 meV when stretched, so dE/d ln V is −2.12 eV and dE/dP is 17.8 meV per GPa.", "The least direct gap changes by +26 meV when squeezed and by −26 meV when stretched, so its dE/d ln V is −1.32 eV and its dE/dP is 11.0 meV per GPa."]}, "run_times": {"this_property": ["r²SCAN relaxation in a fixed cell, 5 runs (18 atoms, 128 k-points): from 9 s (1 step) to 17 s (4 steps) on 16 vCPUs (AMD EPYC), summing to 62 s.", "r²SCAN single point with band energies, 3 runs (18 atoms, 36 k-points, bands at 32 k-points): 19 to 21 s each on 4 vCPUs (AMD EPYC), summing to 60 s.", "Together these used 21 vCPU-minutes."]}}